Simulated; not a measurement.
{"formula": "BaSi2O5", "space_group": "Pnma", "property": "point defect", "of": {"defect": "interstitial H"}, "method": {"name": "r²SCAN supercell at one k-point, searched from several starting structures in PBEsol, relaxed in VASP, given its energies by single points in our DFT code, corrected for its size, and set against HSE06's band edges", "program": "VASP 6.6.1 for the supercells' structures, with our DFT code for their energies, our DFT code for the band edges and the permittivity, and pydefect 0.10.1 for the correction", "known_error": "Hydrogen's levels were 0.07 eV from measured ones on average in eight semiconductors, though in wide gaps it came out deep where a shallow state is also seen; formation energies were 0.5 eV off for Schottky and Frenkel pairs, nearly all in halides, and a like calculation of neutral oxygen vacancies was 0.8 eV off. All those tests but the oxygen vacancies' had VASP's energies for the supercells, and not our DFT code's. The cells weren't relaxed again in our DFT code, which would usually change the energies only slightly."}, "notes": ["Charges from +1 to −1 were calculated, in a supercell of 128 atoms whose images lie 12.0 Å apart. There, at one mean-value k-point, away from Γ, VASP relaxed eleven defect structures with PBEsol, and then, with r²SCAN, the best at each charge that the defect held. A relaxation stops, often at its first step in the second functional, once it is predicted to gain under 4 meV more in the first or 8 meV in the second, and that gain is counted. One that runs out of steps may have up to 50 meV left. The size correction (after Kumagai and Oba) uses a static permittivity of 6.4 to 8.4 by axis.", "Only its likeliest places were calculated, so a lower one may have been missed. Only the nearest neighbours are listed, so longer bonds may be left out. HSE06 often makes so wide a gap too narrow, by a few tenths of an eV or, in the widest, by over 2 eV, so levels may lie further from one edge or both than is given, and one just inside the true gap may be missed. The edges' error also passes into the formation energies of charged states, and of those with a shallow or localised carrier.", "The remaining notes are on the crystal's structure and ground state.", "The gap in r²SCAN is typically 20 to 30% too narrow, by our tests."], "values": {"host_band_gap_eV": 6.6, "stable_charges": [1, -1], "transition_levels": [{"charges": "+1/-1", "above_valence_band_eV": 4.42, "below_conduction_band_eV": 2.19}], "formation_energy_with_fermi_level_at_valence_band_top_eV": {"+1": -2.29, "0": 3.08, "-1": 6.54}, "formation_energy_with_fermi_level_in_mid_gap_eV": 1.01, "growth_for_these_energies": {"favours_the_defect": "most", "chemical_potentials_from_elements_at_0_K_eV": {"H": -0.71}, "in_equilibrium_with": ["H₂ gas at 1000 K and 1 bar"]}}, "structure": {"cell": {"a": 13.56, "b": 7.699, "c": 4.632}, "sites": [["Ba", "4c", 0.0437, 0.25, 0.2155], ["Si", "8d", 0.1834, 0.5481, 0.6378], ["O", "4c", 0.3383, 0.25, 0.0446], ["O", "8d", 0.0865, 0.0374, 0.7618], ["O", "8d", 0.219, 0.0541, 0.3458]], "relaxed_in": "r²SCAN", "starting_structure": "a measured one from the Crystallography Open Database"}, "ground_state": {"method": "r²SCAN", "program": "our DFT code", "energy_above_hull_meV_per_atom": 0, "magnetic_order": "none"}, "notes_on_the_results": {"notes": ["Aligned by the mean electrostatic potential, HSE06's valence-band top lies 0.82 eV below r²SCAN's, and its conduction-band bottom 0.31 eV above r²SCAN's, whose gap is 5.47 eV with the supercell's settings. Unless it is said below, a deep level stays put while those edges move, so its depth changes by that edge's shift.", "The formation energies and levels are from single points in our DFT code with r²SCAN, at the same k-point, on the structures that VASP relaxed: the perfect cell's and the defect's at charges of +1, 0 and −1. The elements' energies are our DFT code's too, as the chemical potentials are. The structures, the spins and the orbitals that decide which states count are VASP's. So are r²SCAN's own gap and band edges above.", "The level (+1/−1) takes more than one electron at once (negative U), and there the charge 0 lies 0.95 eV higher.", "At a charge of +1, it has 1 O at 1.08 Å. At a charge of −1, it has 1 Si at 1.61 Å.", "H₂ is taken as no richer than at 1000 K and 1 bar, and all else is at 0 K. Steam and hydrogen's other gaseous compounds are counted only as solids at 0 K, so in a crystal that hydrogen reduces easily the true formation energy is higher. With the Fermi level less than 2.29 eV above the valence-band top, or less than 0.06 eV below the conduction-band bottom, its energy is below zero, so it would form until it had pushed the Fermi level back."]}, "run_times": {"this_property": ["Our DFT code, r²SCAN single point, 5 runs: from 16 s (32 atoms, 24 k-points) to 3.2 min (129 atoms, 1 k-point, spin-polarised) on 4 vCPUs, summing to 8.7 min.", "Our DFT code, HSE06 single point with band energies (32 atoms, 18 k-points, bands at 1 k-point): 2.4 min on 16 vCPUs (AMD EPYC).", "Our DFT code, r²SCAN single point with band energies (32 atoms, 48 k-points, bands at 4 k-points): 11 s on 16 vCPUs (AMD EPYC).", "Our DFT code, r²SCAN DFPT Γ-point phonons, permittivity and Born charges with their ground state (32 atoms, 24 k-points, further k-points of its own for the field's response): 73 s on 16 vCPUs (AMD EPYC).", "pydefect, finite-size charge corrections, 12 runs: 3 to 5 s each on 4 vCPUs, summing to 45 s.", "Its runs, timed or not, include those on the perfect crystal, and any on an element, but not those behind its hull of competing phases."]}}